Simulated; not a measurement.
{"formula": "LaAu2Ga", "space_group": "P6_3/mmc", "property": "relaxed structure and formation energy", "method": {"name": "r²SCAN", "program": "our DFT code", "known_error": "On alloys and other crystals with few anions or none in our tests, it missed measured formation enthalpies by 0.05 eV per atom and volumes by 1.5% on average. Its competing phases and elements may have used any of our builds. Put on one zero, their energies agreed within 0.13 meV per atom in nine of ten, but about one magnetic run in fifty ended in another state."}, "notes": ["A learned potential took the relaxation's first steps, and DFT finished it. No distortion of lower symmetry was looked for, except any that an order of spins or orbitals brings, so the crystal may be unstable against one.", "The values with spin–orbit coupling rest on a further run, with no atom moved. All the others leave it out. In our tests on six compounds, our DFT code and VASP differed by 0.01 eV per atom on average in the coupling's effect on the formation energy.", "The hull is built from a list of measured and predicted phases of these elements, in the same method. Most of those were relaxed by a learned potential and then loosely by DFT, which in a few left the potential's cell as it was.", "In our tests the cohesive energies of 22 transition metals missed by 0.4 eV per atom on average, and a compound carries its elements' errors in proportion.", "The states at the Fermi level are averaged over about 0.1 eV.", "The formation energy is relative to double hcp La, fcc Au and α-Ga."], "values": {"formation_energy_eV_per_atom": -0.707, "energy_above_hull_meV_per_atom": 99, "cohesive_energy_eV_per_atom": 4.11, "band_gap_eV": 0.0, "states_at_fermi_level_per_eV_per_atom": 0.61, "unenhanced_sommerfeld_coefficient_mJ_per_K2_per_mol_of_atoms": 1.45, "density_g_per_cm3": 11.17, "volume_Å3_per_atom": 22.4, "magnetic_order": "none", "formation_energy_with_spin_orbit_eV_per_atom": -0.725, "band_gap_with_spin_orbit_eV": 0.0, "states_at_fermi_level_with_spin_orbit_per_eV_per_atom": 0.52, "dimensions_of_bonding": 3, "is_polar": false, "nearest_neighbours_Å": {"Au–Ga": 2.78, "La–Au": 3.13}, "neighbours": {"La": "8 Au (6 at 3.13 and 2 at 3.20 Å) and 6 Ga at 3.60 Å", "Au": "3 Ga at 2.78 Å, 4 Au (3 at 3.09 and 1 at 3.27 Å) and 4 La (3 at 3.13 and 1 at 3.20 Å)", "Ga": "6 Au at 2.78 Å and 6 La at 3.60 Å [distorted icosahedron]"}, "lowest_mixture_of_other_formulas": [{"formula": "LaAu2Ga2", "space_group": "P4/nmm", "share_of_atoms": 0.625, "formation_energy_eV_per_atom": -0.76, "structure_is_from": "Alexandria"}, {"formula": "LaAu2", "space_group": "Imma", "share_of_atoms": 0.375, "formation_energy_eV_per_atom": -0.883, "structure_is_from": "the Materials Project"}], "energy_above_that_mixture_meV_per_atom": 99}, "structure": {"cell": {"a": 4.626, "c": 9.668}, "sites": [["La", "2c", "1/3", "2/3", 0.25], ["Au", "4f", "1/3", "2/3", 0.5808], ["Ga", "2a", 0, 0, 0]], "relaxed_in": "r²SCAN", "before_relaxation": {"source": "a calculated one from the Open Quantum Materials Database", "space_group": "P6_3/mmc", "cell": {"a": 4.721, "c": 9.477}, "sites": [["La", "2c", "1/3", "2/3", 0.25], ["Au", "4f", "1/3", "2/3", 0.5858], ["Ga", "2a", 0, 0, 0]]}}, "notes_on_the_results": {"notes": ["Another structure of this formula, one from the Materials Project in space group Fm-3m, lies 70 meV per atom above the crystal.", "No lower state came from starting with parallel or opposed spins."]}, "run_times": {"relaxation_and_ground_state": ["The learned potential PET-MAD, first guess at the structure, which DFT may not use (8 atoms): 10 s on 4 vCPUs (Intel Xeon).", "Our DFT code, r²SCAN single point, 8 runs: from 10 s (8 atoms, 256 k-points, light settings) to 87 s (16 atoms, 128 k-points, spin-polarised, light settings) on 4 vCPUs (Intel Xeon), summing to 4.1 min.", "Our DFT code, r²SCAN single point, 2 runs (16 atoms, 128 k-points, spin-polarised, light settings): 14 to 19 s each on 16 vCPUs (AMD EPYC).", "Our DFT code, r²SCAN relaxation (8 atoms, 256 k-points, 6 steps): 25 s on 4 vCPUs (Intel Xeon).", "Our DFT code, r²SCAN relaxation (8 atoms, 605 k-points, 7 steps): 10 s on 16 vCPUs (AMD EPYC).", "Our DFT code, r²SCAN single point with band energies (8 atoms, 324 k-points, bands at 114 k-points): 40 s on 4 vCPUs (Intel Xeon).", "Our DFT code, r²SCAN single point with density of states (8 atoms, 147 k-points, 1,176-point k-mesh for the density of states): 63 s on 4 vCPUs (Intel Xeon).", "Our DFT code, r²SCAN+SOC single point with density of states (8 atoms, 147 k-points, 1,176-point k-mesh for the density of states): 18 s on 16 vCPUs (Intel Xeon).", "Together these used 42 vCPU-minutes."]}}